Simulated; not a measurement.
{"material": "amorphous SiO₂/largely crystalline HfO₂ with an oxide layer of 75% Sr and 25% Ho", "family": "dipole layers between amorphous silica and largely crystalline hafnia", "design": {"dopant": "Sr", "codopant": "Ho", "share": 25}, "added_cations_1e14_per_cm2": {"Ho": 1.81, "Sr": 5.44}, "method": "Learned potentials made this structure. NEP89 quenched the two films, and PET-MAD relaxed them, and then, with every mass set to 25 u, melted the middle of the stack at 5000 K, held it at 3200 K for 4.5 ps, cooled it to 1400 K in 9 ps and then to 100 K, and relaxed it. r²SCAN in our DFT code at 500 eV (PAW, Γ point, dipole correction) then relaxed it for up to 12 steps, towards 0.12 eV/Å. Atoms tagged 0 stayed where the potentials put them, and those tagged 2 moved as one body. The undoped stacks' and crystalline oxides' values were calculated beforehand in our DFT code, with the same PAW files. A threshold shift is the vacuum step of a blank, which is the same stack with a layer of HfO₂, less this stack's. The learned potential is poor for open 4f shells, so it melted Y in place of Ho, and only the DFT relaxation tells the two apart. There Ho is trivalent, with its 4f electrons held in the core, so their levels are left out of the gap.", "check_against_measurements": "This method missed its check: for six elements, differences between mean shifts were 0.32 V off, where 0.25 was allowed and predicting no change gives 0.44. That supports a large change's direction, and not its size. The other quantities are unchecked. No measured shift was compared for Ho. Measured with Sr alone, in other stacks: the most negative of five caps of unknown dose (Kirsch et al., Applied Physics Letters, 2008), whose shifts were 0.25 to 0.6 V in size (Sivasubramani et al., VLSI Symposium 2007).", "limits": "There is no silicon channel, gate metal or fixed charge, and the layer was put at the interface by hand. The potentials have no explicit long-range electrostatics. PET-MAD's energies favour large dipoles more than r²SCAN's do, so it probably exaggerates differences between layers. The slab's free faces can set its gap. The melt's height is fixed by an assumed volume for each oxide, which the added thickness mostly repeats.", "note": "This is one small glass. Its step scatters from glass to glass by 0.6 to 1.2 V, depending on the layer, so only the mean of many is a prediction. A state's shares are as our DFT code divides it among the atoms, and another division would give other shares.", "caution": "Some of these results are doubtful; see the notes after them.", "zero_of_the_shifts": "The blank only adds HfO₂ to HfO₂, which should shift nothing, yet its vacuum step lies 0.26 ± 0.05 V from that of the stack with no layer, for an unknown cause. So the zero of these shifts is unsure by about that much, and those from the blank were mostly more negative than the measured ones.", "threshold_shift_of_all_cells_V": {"mean": -0.954, "standard_error": 0.081, "cells": 128, "mean_from_the_stack_with_no_layer": -0.689}, "r2SCAN": {"vacuum_step_hafnia_less_silica_eV": 1.107, "slab_gap_eV": 2.824, "highest_filled_state_shares": {"O": 0.95, "Si": 0.0, "Hf": 0.04, "Sr": 0.0, "Ho": 0.0}, "lowest_empty_state_shares": {"O": 0.67, "Si": 0.27, "Hf": 0.0, "Sr": 0.05, "Ho": 0.0}, "threshold_shift_V": -3.11, "largest_force_left_eV_per_angstrom": 0.109, "dopants": {"Ho": {"effective_coordination_number": 5.73, "oxygen_bond_angstrom": 2.267, "share_of_its_oxygens_on_Si": 0.17, "share_of_its_oxygens_on_Hf": 0.83}, "Sr": {"effective_coordination_number": 4.61, "oxygen_bond_angstrom": 2.486, "share_of_its_oxygens_on_Si": 0.55, "share_of_its_oxygens_on_Hf": 0.5}}, "Si_O_Si_bridges": 43, "oxygens_on_one_Si": 10, "O_O_bonds": 0}, "structure_from_the_learned_potentials": {"cell_angstrom": [10.5, 10.5, 30.0], "elements": "O O Si O Si Si Si O O O O Si O O O O O O O Si O Si O Si O Si Si O O Si O Si O O O O O Si O O Si O Si Si O O Si O O O O Si Si O O O Si O Si O O O O O O O O Si O Si Si O Hf O O Hf O Hf O O Hf O Hf O O O O O Hf Hf O O Hf O O O O Hf O O Hf O O O O O O O Hf Hf O O O O Hf O Hf O Hf Hf O O Hf Hf Hf O O Hf O O Hf O Hf O O O O Hf O Hf O O O O Sr Sr O O Sr Sr O O Ho Sr O O Sr O Ho O O", "tags": "01110001101101101001010101101101101111000100010111111011000110001001110122111111122221211221121121211211112212212122222112221121222221112211212111111111111111111", "positions_angstrom": [[1.367, 3.552, 9.305], [1.603, 4.846, 11.533], [6.93, 4.79, 9.759], [5.596, 5.471, 13.638], [2.68, 0.043, 7.51], [1.785, 3.06, 7.809], [7.221, 2.867, 6.194], [4.157, 0.484, 12.203], [8.35, 0.559, 11.285], [1.906, 1.447, 7.742], [6.196, 9.418, 11.592], [4.601, 9.402, 12.129], [5.672, 4.278, 8.897], [1.016, 0.19, 16.804], [4.541, 8.471, 13.406], [3.459, 10.0, 8.856], [9.511, 5.582, 11.825], [0.466, 3.497, 6.884], [2.461, 7.602, 8.836], [1.499, 0.888, 12.676], [6.526, 1.433, 5.793], [10.404, 9.461, 17.176], [8.234, 2.994, 7.546], [6.981, 0.034, 10.636], [9.153, 5.465, 6.816], [6.17, 4.506, 12.513], [7.191, 0.776, 14.703], [6.089, 9.77, 7.027], [6.02, 1.332, 10.698], [5.36, 1.632, 12.171], [8.081, 5.749, 9.134], [0.622, 8.911, 11.204], [1.964, 2.158, 11.704], [5.876, 3.805, 6.407], [0.47, 8.214, 16.4], [1.032, 7.348, 11.384], [6.229, 5.428, 11.124], [1.181, 3.374, 10.931], [10.291, 7.312, 8.129], [7.688, 7.738, 7.604], [4.943, 3.433, 7.717], [6.526, 10.015, 15.45], [8.811, 6.591, 7.937], [9.366, 3.856, 6.664], [3.839, 0.305, 6.362], [3.81, 8.457, 11.0], [5.399, 0.698, 6.759], [1.148, 2.647, 15.908], [10.136, 3.161, 11.39], [7.73, 4.022, 12.858], [9.737, 9.072, 12.058], [0.558, 5.985, 12.199], [8.839, 4.077, 11.632], [5.242, 8.067, 8.817], [7.897, 3.653, 10.382], [6.264, 1.264, 13.428], [3.756, 8.474, 9.388], [8.5, 3.417, 5.274], [6.584, 8.789, 8.194], [2.03, 0.746, 14.184], [0.991, 6.146, 13.705], [1.533, 9.385, 7.213], [3.312, 3.668, 7.507], [7.314, 9.8, 9.243], [3.413, 1.485, 16.292], [0.505, 9.265, 9.606], [5.182, 1.82, 7.949], [9.208, 0.05, 12.546], [5.125, 3.246, 12.234], [1.927, 1.231, 15.774], [1.046, 8.33, 8.392], [1.673, 9.958, 11.876], [8.428, 9.64, 23.191], [4.93, 0.576, 24.719], [6.855, 1.245, 18.913], [1.472, 0.199, 19.499], [1.371, 9.402, 21.083], [4.962, 5.325, 19.272], [8.57, 9.392, 21.026], [4.977, 6.795, 20.784], [10.183, 2.731, 20.656], [10.175, 5.508, 22.91], [1.423, 4.389, 23.195], [3.178, 0.252, 22.907], [3.176, 5.5, 22.901], [5.029, 8.857, 17.353], [10.178, 0.258, 22.899], [1.396, 4.139, 21.079], [1.368, 5.378, 19.338], [6.677, 6.976, 24.292], [1.425, 0.574, 24.72], [1.628, 5.307, 17.277], [8.447, 0.156, 19.429], [1.423, 3.016, 24.67], [10.394, 1.058, 12.851], [10.14, 6.528, 18.967], [4.922, 3.018, 24.674], [8.419, 5.277, 19.197], [3.175, 2.974, 22.713], [3.128, 4.024, 19.17], [6.65, 2.657, 20.552], [8.424, 5.828, 24.726], [2.902, 9.245, 19.026], [3.004, 1.398, 18.973], [7.06, 9.144, 18.999], [4.92, 4.112, 21.037], [10.176, 8.231, 22.713], [6.676, 8.229, 22.709], [6.681, 7.873, 20.563], [10.177, 6.978, 24.298], [4.927, 5.827, 24.715], [6.692, 6.531, 18.88], [10.178, 2.982, 22.712], [1.396, 6.872, 20.818], [3.178, 6.973, 24.288], [3.177, 8.226, 22.704], [10.178, 1.724, 24.293], [6.678, 0.257, 22.902], [6.678, 1.722, 24.297], [3.215, 2.671, 20.648], [7.408, 7.197, 15.83], [8.428, 0.575, 24.719], [1.427, 9.64, 23.191], [3.177, 1.723, 24.298], [10.175, 7.905, 20.559], [6.625, 4.001, 19.064], [8.426, 8.27, 24.665], [3.209, 7.963, 20.594], [4.926, 8.268, 24.663], [8.429, 3.016, 24.667], [4.926, 4.385, 23.194], [6.678, 5.504, 22.903], [8.427, 4.392, 23.197], [3.187, 6.556, 19.1], [10.469, 9.24, 18.856], [8.425, 6.836, 20.774], [1.429, 8.268, 24.664], [4.928, 9.639, 23.191], [4.941, 9.312, 20.92], [6.914, 8.726, 16.964], [1.429, 5.827, 24.721], [7.666, 2.052, 15.493], [6.672, 2.978, 22.716], [10.266, 3.947, 19.082], [6.626, 4.719, 16.025], [3.461, 6.412, 12.731], [10.182, 1.259, 19.077], [8.34, 10.335, 13.864], [2.99, 7.668, 17.034], [6.963, 8.006, 13.699], [1.429, 1.592, 20.965], [8.844, 9.972, 17.126], [4.844, 0.036, 18.98], [9.497, 2.496, 17.012], [4.631, 5.009, 17.203], [8.451, 4.119, 20.992], [10.237, 6.049, 16.03], [8.421, 1.588, 20.888], [2.985, 3.579, 17.071], [8.605, 4.774, 17.232], [4.932, 1.587, 20.689]]}, "structure_after_r2SCAN": {"cell_angstrom": [10.5, 10.5, 30.0], "elements": "O O Si O Si Si Si O O O O Si O O O O O O O Si O Si O Si O Si Si O O Si O Si O O O O O Si O O Si O Si Si O O Si O O O O Si Si O O O Si O Si O O O O O O O O Si O Si Si O Hf O O Hf O Hf O O Hf O Hf O O O O O Hf Hf O O Hf O O O O Hf O O Hf O O O O O O O Hf Hf O O O O Hf O Hf O Hf Hf O O Hf Hf Hf O O Hf O O Hf O Hf O O O O Hf O Hf O O O O Sr Sr O O Sr Sr O O Ho Sr O O Sr O Ho O O", "tags": "01110001101101101001010101101101101111000100010111111011000110001001110122111111122221211221121121211211112212212122222112221121222221112211212111111111111111111", "positions_angstrom": [[1.367, 3.552, 9.305], [1.672, 4.773, 11.545], [6.958, 4.749, 9.772], [5.729, 5.396, 13.692], [2.68, 0.043, 7.51], [1.785, 3.06, 7.809], [7.221, 2.867, 6.194], [4.247, 0.396, 12.233], [8.457, 0.482, 11.259], [1.906, 1.447, 7.742], [6.277, 9.345, 11.601], [4.684, 9.314, 12.144], [5.672, 4.278, 8.897], [1.38, 0.322, 16.701], [4.628, 8.385, 13.421], [3.459, 10.0, 8.856], [9.588, 5.503, 11.794], [0.466, 3.497, 6.884], [2.461, 7.602, 8.836], [1.628, 0.827, 12.607], [6.526, 1.433, 5.793], [10.835, 9.532, 17.072], [8.234, 2.994, 7.546], [7.048, -0.012, 10.679], [9.153, 5.465, 6.816], [6.246, 4.418, 12.557], [7.37, 0.698, 14.794], [6.089, 9.77, 7.027], [6.112, 1.298, 10.799], [5.453, 1.538, 12.296], [8.081, 5.749, 9.134], [0.678, 8.855, 11.193], [2.054, 2.078, 11.592], [5.876, 3.805, 6.407], [0.921, 8.337, 16.225], [1.056, 7.28, 11.28], [6.271, 5.32, 11.151], [1.236, 3.319, 10.928], [10.291, 7.312, 8.129], [7.688, 7.738, 7.604], [4.943, 3.433, 7.717], [6.834, 9.913, 15.583], [8.811, 6.591, 7.937], [9.366, 3.856, 6.664], [3.839, 0.305, 6.362], [3.865, 8.431, 10.992], [5.399, 0.698, 6.759], [1.481, 2.768, 15.76], [10.194, 3.078, 11.366], [7.807, 3.901, 12.816], [9.818, 9.007, 12.064], [0.632, 5.941, 12.149], [8.908, 4.006, 11.598], [5.242, 8.067, 8.817], [7.977, 3.622, 10.318], [6.339, 1.126, 13.547], [3.756, 8.474, 9.388], [8.5, 3.417, 5.274], [6.584, 8.789, 8.194], [2.218, 0.761, 14.081], [1.082, 6.152, 13.644], [1.533, 9.385, 7.213], [3.312, 3.668, 7.507], [7.314, 9.8, 9.243], [3.758, 1.624, 16.047], [0.505, 9.265, 9.606], [5.182, 1.82, 7.949], [9.319, -0.0, 12.532], [5.198, 3.152, 12.35], [2.246, 1.347, 15.64], [1.046, 8.33, 8.392], [1.765, 9.878, 11.834], [8.916, 9.692, 23.073], [5.418, 0.628, 24.6], [7.348, 1.409, 18.79], [1.961, 0.267, 19.381], [1.861, 9.45, 20.956], [5.39, 5.394, 19.124], [9.067, 9.44, 20.894], [5.496, 6.852, 20.597], [10.665, 2.78, 20.549], [10.663, 5.56, 22.791], [1.911, 4.441, 23.077], [3.666, 0.304, 22.788], [3.664, 5.552, 22.782], [5.45, 8.672, 17.363], [10.666, 0.309, 22.78], [1.887, 4.188, 20.942], [1.833, 5.442, 19.231], [7.165, 7.028, 24.173], [1.913, 0.626, 24.601], [2.081, 5.394, 17.135], [8.885, 0.254, 19.339], [1.911, 3.068, 24.551], [10.526, 0.994, 12.799], [10.606, 6.607, 18.821], [5.41, 3.07, 24.555], [8.919, 5.328, 19.093], [3.663, 3.026, 22.595], [3.6, 4.097, 19.032], [7.125, 2.758, 20.44], [8.912, 5.88, 24.607], [3.404, 9.33, 18.927], [3.506, 1.468, 18.829], [7.406, 9.33, 18.987], [5.373, 4.17, 20.893], [10.664, 8.283, 22.594], [7.164, 8.281, 22.59], [7.17, 7.956, 20.486], [10.665, 7.03, 24.179], [5.415, 5.878, 24.596], [7.247, 6.738, 18.61], [10.666, 3.033, 22.593], [1.858, 6.92, 20.7], [3.665, 7.025, 24.17], [3.665, 8.277, 22.586], [10.666, 1.776, 24.175], [7.166, 0.309, 22.783], [7.166, 1.774, 24.178], [3.701, 2.732, 20.525], [7.874, 7.11, 15.734], [8.916, 0.626, 24.601], [1.914, 9.691, 23.072], [3.665, 1.775, 24.179], [10.656, 7.973, 20.448], [7.089, 4.168, 18.969], [8.914, 8.322, 24.546], [3.682, 8.032, 20.483], [5.414, 8.32, 24.544], [8.917, 3.068, 24.548], [5.414, 4.437, 23.076], [7.166, 5.556, 22.785], [8.915, 4.443, 23.078], [3.631, 6.622, 18.994], [11.016, 9.279, 18.725], [8.892, 6.885, 20.64], [1.917, 8.32, 24.545], [5.416, 9.691, 23.072], [5.395, 9.365, 20.835], [7.315, 8.468, 17.103], [1.917, 5.879, 24.602], [7.898, 2.021, 15.471], [7.16, 3.03, 22.598], [10.734, 4.013, 18.971], [7.059, 4.625, 15.968], [3.529, 6.302, 13.002], [10.643, 1.312, 18.981], [8.47, 10.308, 13.849], [3.346, 7.751, 16.945], [7.096, 8.036, 13.81], [1.92, 1.647, 20.84], [9.256, 9.949, 17.095], [5.348, 0.078, 18.948], [9.865, 2.49, 16.912], [5.051, 5.051, 17.06], [8.934, 4.171, 20.862], [10.572, 6.164, 16.013], [8.884, 1.65, 20.804], [3.387, 3.662, 16.954], [9.048, 4.751, 17.136], [5.423, 1.64, 20.573]]}, "notes_on_the_results": {"known_limit": "Where our DFT code holds a lanthanide's 4f shell in the core, it uses pslibrary's PAW files with an added f projector. That projector was set by agreement with VASP, so a repeat in VASP isn't wholly independent. "}, "run_times": ["melt and quench of 2 cells with the learned potential PET-MAD, 64 runs (161 atoms): 2,515 to 6,656 s each on 4 vCPUs (AMD EPYC, Intel Xeon).", "r²SCAN relaxation in our DFT code, 128 runs (161 atoms): 128 to 1,848 s each on 16 vCPUs (AMD EPYC, Intel Xeon).", "HSE06 single point in our DFT code, 4 runs (161 atoms): 502 to 836 s each on 16 vCPUs (AMD EPYC, Intel Xeon)."]}